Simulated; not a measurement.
{"step": "Al(CH3CH(CH2)CH3)3Cl* + CoCl* → Al(CH3CH(CH2)CH3)2Cl* + Co(CH3CH(CH2)CH3)Cl*", "abbreviations": {"CH3CH(CH2)CH3": "isobutyl, C4H9"}, "face": "CoAl(110)", "about": "Part of a network of reactions for the thermal atomic layer deposition of CoAl on itself. The slab was cut from the crystal at rev-vdW-DF2's lattice (a = 2.839 Å), and is 6.2 Å thick, with its lowest 50% of atoms held and Al and Co outermost. It's the face that NiAl and RhAl have lowest in rev-vdW-DF2, and its surface energy is 5% above that of CoAl's own lowest, (210), at the middle of the film's range of chemical potentials. In rev-vdW-DF2's tests of this slab with Cl, CO and an adatom, a finer k-mesh than the energies' moved an energy of adsorption by up to 0.02 eV (0.8%), a wider cell (where the site was the same) by 0.006 eV (0.3%), and more held layers by 0.04 eV (1.9%), where the percentages are of those energies' mean size. The clean slab has no moment in rev-vdW-DF2, but r²SCAN+rVV10 has a magnetic state that is 41 meV an atom lower, which isn't used.", "method": "Plane-wave PAW DFT in our DFT code. rev-vdW-DF2 made the structures and vibrations, from starts that learned potentials proposed, and r²SCAN+rVV10, optB88-vdW and RPBE are single points on those structures. optB88-vdW is close kin to rev-vdW-DF2, so their agreement shows little, and RPBE has no dispersion, so it binds large fragments too weakly. A star marks what is adsorbed. Each fragment is alone in its cell on a clean face, where a film that grows is crowded and rough. Energies are electronic, with no zero-point energy unless they say so. The slab is Al56Co56, with its lowest 56 atoms held, in a cell of 1.60 nm² by 27.5 Å, with a dipole correction. Its k-mesh is 2×2 shifted for structures and 2×2 shifted for energies, which are extrapolated from a Gaussian smearing of 0.2 eV. Each energy had a search for lower electronic states. rev-vdW-DF2's also tested for a magnet, and the other methods have spin only where it found one. Wavenumbers are with the slab held still, so by the reduced mass the stretch of a bond to one of its atoms is too low, by up to about half where that atom is much the lighter. Reactants and products are each at their lowest found, and apart, from runs that aren't among those timed here. Atoms count as bonded within 1.22 times the sum of their covalent radii plus 0.1 Å, and hollows of different stacking aren't told apart.", "search": "The learned potential PET-MAD began 36 scans and 80 guesses with the bonds half made, and refined the lowest, which it also tried at 24 other places. Another learned potential climbed from 32 copies of the lowest tops. DFT tried 2 of the lowest paths, and a lower one may exist. Moves between sites and conformers are taken to be faster than the step. One calculator jumped between all these structures, which is the likely cause of any warning on its trajectory's energy.", "known_errors": ["Against 15 barriers of small molecules on Ru, Rh, Ir and NiAl, derived from measurements (three are those of functionals that match molecular beams, one of them RPBE), the mean absolute error was 0.41 eV (46% of the mean size) in rev-vdW-DF2, 0.50 (55%) in r²SCAN+rVV10, 0.35 (39%) in optB88-vdW and 0.16 (18%) in RPBE. On average rev-vdW-DF2 put the 7 from the gas 0.56 eV (77%) too low, the 5 splittings on the surface 0.29 eV (31%) too low and the 3 recombinations 0.28 eV (22%) too high. In rev-vdW-DF2, 29 differences between them of over 0.2 eV (0.87 on average) were 58% off, and 86% had the right sign. So rev-vdW-DF2 missed our pass mark (0.2 eV and 25%, with differences under 50% off and 85% right in sign). RPBE met it. Trends between faces are barely tested. No measured case had a halogen, a precursor or a large ligand, or was on Mo or a silicide.", "In all 26 whole reactions that were checked against tabulated enthalpies (of metal halides, carbonyls and RuO₄), all four methods put the way from the gaseous precursor to the film too far uphill, by a mean 1.6 to 1.9 eV a molecule (47% to 57% of the mean size). Their spread doesn't show this error, and how it's shared among the steps is unknown.", "A random 162 steps were searched again on PET-MAD alone, about three times as hard and from another seed. In rev-vdW-DF2 its top was over 0.1 eV lower (about 14% of a typical barrier) in 24, and that much higher in 11. Only 10 of the lower ones were converged saddles that lead to the products, and those were at most 0.5 eV lower.", "As a test of the program alone, VASP made r²SCAN+rVV10 single points on the same structures for 1099 steps of smaller fragments without spin. Its barriers differed from our DFT code's by a mean 0.004 eV (0.6% of their mean size), and by at most 0.03."], "outcome": "The top is a saddle that was converged on DFT's forces, with a negative curvature along its mode. DFT relaxations from its two sides gave the structures before and after it. Those could stop at 0.05 eV/Å, so either may be a shelf and no true minimum.", "top_above_the_reactants_eV": {"rev-vdW-DF2": 0.94, "optB88-vdW": 0.96, "RPBE": 0.74}, "reaction_energy_eV": {"rev-vdW-DF2": -0.72, "optB88-vdW": -0.48, "RPBE": -0.25, "signs": "agree"}, "rates": {"about": "By transition-state theory, at kT/h over the highest in free energy of the top and the two sides, with no tunnelling, diffusion or count of equivalent paths. Where two fragments meet, a constant is per site, and is to be multiplied by both coverages. The adsorbate's atoms vibrate harmonically on a rigid slab, with imaginary modes and those under 50 cm⁻¹ raised to that, which understates the entropy of what is loosely bound.", "°C": [200, 300, 400], "forward": {"rev-vdW-DF2_zero_point_change_to_the_top_eV": 0.01, "rev-vdW-DF2_prefactor_over_the_top_at_300_°C_per_s": "2.4e+12", "log10_rate_constant_per_s": {"rev-vdW-DF2": [2.2, 4.0, 5.3], "r²SCAN+rVV10": [2.7, 4.4, 5.7], "optB88-vdW": [2.0, 3.8, 5.1], "RPBE": [4.3, 5.7, 6.8], "range": [2.3, 1.9, 1.7], "range_without_RPBE": [0.7, 0.6, 0.6]}}, "backward": {"rev-vdW-DF2_zero_point_change_to_the_top_eV": 0.05, "rev-vdW-DF2_prefactor_over_the_top_at_300_°C_per_s": "3.7e+13", "log10_rate_constant_per_s": {"rev-vdW-DF2": [-4.6, -1.4, 0.9], "r²SCAN+rVV10": [-7.2, -3.5, -0.9], "optB88-vdW": [-2.3, 0.5, 2.5], "RPBE": [2.4, 4.4, 5.8], "range": [9.6, 7.9, 6.7], "range_without_RPBE": [4.9, 4.0, 3.4]}}}, "in_rev-vdW-DF2": {"apart": {"Al(CH3CH(CH2)CH3)3Cl*": "H to 1 Co; Cl to 1 Co", "CoCl*": "Co to 2 Al and 2 Co", "Al(CH3CH(CH2)CH3)2Cl*": "Al to 1 Al and 2 Co; Cl to 1 Co", "Co(CH3CH(CH2)CH3)Cl*": "Co to 2 Al and 2 Co; C to 1 Co; Cl to 1 Co"}, "along_the_path": {"before": {"eV_against_the_top_on_the_structures_mesh": -0.48, "parting_Al1–C15_Å": 2.01, "forming_C15–Co42_Å": 3.02, "bonded": "Cl to 1 Al and 2 Co; Co to 2 Al and 2 Co; Cl to 1 Al"}, "top": {"eV_against_the_top_on_the_structures_mesh": 0.0, "parting_Al1–C15_Å": 2.29, "forming_C15–Co42_Å": 2.18, "bonded": "Cl to 1 Co; Co to 2 Al and 2 Co; Cl to 1 Al"}, "after": {"eV_against_the_top_on_the_structures_mesh": -1.42, "parting_Al1–C15_Å": 3.86, "forming_C15–Co42_Å": 1.95, "bonded": "Al to 2 Al and 2 Co; Cl to 1 Al and 2 Co; Co to 2 Al and 2 Co; Cl to 1 Al"}}, "at_the_top": {"bonds_to_the_slab_Å": {"Cl41–Co(s)": [2.43], "Co42–Co(s)": [2.29, 2.35], "Co42–Al(s)": [2.58, 2.73], "Cl43–Al(s)": [2.48]}, "own_bonds_Å": {"Al1–C2": 1.99, "C2–C5": 1.54, "C5–C7": 1.53, "C5–C11": 1.53, "Al1–C15": 2.29, "C15–C18": 1.52, "C18–C20": 1.53, "C18–C24": 1.53, "Al1–C28": 1.99, "C28–C31": 1.53, "C31–H32": 1.14, "C31–C33": 1.52, "C31–C37": 1.53, "Al1–Cl41": 2.36, "C15–Co42": 2.18, "Co42–Cl43": 2.24}, "bader_charge_e": -0.97, "bader_charges_e": {"Al1": 2.22, "C2": -0.66, "C5": 0.09, "C7": 0.02, "C11": 0.02, "C15": -0.57, "C18": 0.07, "C20": 0.01, "C24": 0.02, "C28": -0.67, "C31": 0.07, "C33": 0.01, "C37": 0.01, "Cl41": -0.75, "Co42": 0.21, "Cl43": -0.68}, "work_function_eV": {"clean": 5.01, "with_it": 4.6}, "d_band_centre_of_the_bonded_atoms_when_clean_eV": -0.72, "moment_of_the_cell_μB": 3.9, "largest_move_of_a_slab_atom_Å": 0.23, "wavenumbers_cm-1": "397i 36 42 45 54 60 62 67 71 73 81 96 103 106 116 121 124 131 141 144 158 162 173 187 198 226 242 248 257 263 274 276 289 301 323 352 355 370 381 391 413 439 473 549 562 613 642 670 726 791 809 817 884 890 897 913 926 939 942 944 948 959 1000 1010 1022 1064 1084 1135 1148 1159 1163 1165 1166 1187 1193 1231 1258 1262 1294 1298 1320 1322 1340 1345 1351 1358 1367 1369 1381 1392 1418 1427 1428 1432 1435 1439 1443 1443 1447 1450 1453 1456 2419 2629 2863 2864 2872 2897 2903 2908 2910 2918 2927 2932 2937 2957 2963 2969 2974 2983 2985 2986 2992 2997 3000 3001 3002 3011 3019", "structure_Å": "Al1 0.00 0.00 3.81; C2 -0.58 0.92 5.47; H3 -0.92 1.93 5.18; H4 0.33 1.08 6.07; C5 -1.66 0.28 6.37; H6 -1.84 0.98 7.21; C7 -1.21 -1.04 6.98; H8 -0.25 -0.94 7.51; H9 -1.08 -1.82 6.20; H10 -1.95 -1.42 7.70; C11 -3.00 0.12 5.64; H12 -3.34 1.07 5.20; H13 -3.78 -0.24 6.32; H14 -2.91 -0.61 4.81; C15 1.97 0.86 3.02; H16 2.36 0.15 3.76; H17 1.29 0.51 2.22; C18 2.31 2.34 3.14; H19 2.44 2.74 2.09; C20 1.23 3.24 3.75; H21 1.52 4.30 3.64; H22 0.26 3.11 3.24; H23 1.09 3.03 4.82; C24 3.65 2.52 3.85; H25 3.93 3.58 3.91; H26 4.46 1.98 3.32; H27 3.60 2.13 4.88; C28 0.55 -1.91 3.69; H29 1.57 -1.93 3.26; H30 0.69 -2.18 4.76; C31 -0.24 -3.04 3.02; H32 -0.16 -2.87 1.90; C33 -1.73 -3.05 3.36; H34 -2.25 -3.86 2.83; H35 -1.88 -3.21 4.44; H36 -2.22 -2.10 3.09; C37 0.38 -4.40 3.33; H38 0.32 -4.60 4.41; H39 1.44 -4.43 3.04; H40 -0.14 -5.22 2.81; Cl41 -1.66 0.66 2.28; Co42 3.36 -0.20 1.71; Cl43 4.65 -1.76 2.68; Co(s) -2.22 0.51 -0.08; Al(s) 2.35 1.35 -0.09; Al(s) 4.72 -2.03 0.22; Co(s) 4.66 0.47 -0.14; Co(s) 2.38 -1.14 -0.13"}}, "notes": ["Whatever has over nine atoms other than H is in a wider cell than the rest. Each energy is taken against its own cell's clean slab.", "Past the top further bonds part, to give Al(CH3CH(CH2)CH3)2* + Co(CH3CH(CH2)CH3)Cl* + Cl*, so the path doesn't end at the equation's products, and any backward rate follows only from detailed balance."], "doubts": ["Some of these results are doubtful; see the notes after them."], "notes_on_the_results": {"doubts": ["CoCl* has a moment, but r²SCAN+rVV10 would make the whole slab a magnet. So that method ran without spin, and its energy includes rev-vdW-DF2's change with spin, of -0.49 eV.", "CoCl* had the program's warning on its electronic state: lower energy magnetic state.", "Co(CH3CH(CH2)CH3)Cl* has a moment, but r²SCAN+rVV10 would make the whole slab a magnet. So that method ran without spin, and its energy includes rev-vdW-DF2's change with spin, of -0.01 eV.", "Co(CH3CH(CH2)CH3)Cl* had the program's warning on its electronic state: unconfirmed state.", "The top has a moment, but r²SCAN+rVV10 would make the whole slab a magnet. So that method ran without spin, and its energy includes rev-vdW-DF2's change with spin, of -0.38 eV.", "The top has a moment in RPBE that differs from rev-vdW-DF2's by over 2 μB, so that energy may include the slab's own magnetism."]}, "run_times": ["a search for a fragment's poses with the learned potential PET-MAD (153 atoms): 2,354 s on 16 vCPUs (Intel Xeon).", "a search for a step's saddles with the learned potential PET-MAD (155 atoms): 6,269 s on 16 vCPUs (AMD EPYC).", "rev-vdW-DF2 search for a saddle and its ends in our DFT code, with the learned potential PET-MAD choosing the steps, 2 runs (155 atoms): 7,612 to 11,683 s each on 16 vCPUs (Intel Xeon).", "rev-vdW-DF2 relaxation of a slab in our DFT code (112 atoms): 90 s on 16 vCPUs (AMD EPYC).", "rev-vdW-DF2 single point on a slab in our DFT code, with a search for lower electronic states, 4 runs (112 to 155 atoms): 52 to 3,383 s each on 16 vCPUs (AMD EPYC, Intel Xeon).", "r²SCAN+rVV10 single point on a slab in our DFT code, with a search for lower electronic states, 2 runs (112 to 155 atoms): 224 to 439 s each on 16 vCPUs (AMD EPYC, Intel Xeon).", "optB88-vdW single point on a slab in our DFT code, with a search for lower electronic states, 2 runs (112 to 155 atoms): 51 to 971 s each on 16 vCPUs (AMD EPYC).", "RPBE single point on a slab in our DFT code, with a search for lower electronic states, 2 runs (112 to 155 atoms): 48 to 2,717 s each on 16 vCPUs (AMD EPYC, Intel Xeon).", "searches for saddles and their ends with a learned potential, and not DFT (155 atoms): 36 s on one shared H100.", "rev-vdW-DF2 force constants of an adsorbate by finite differences in our DFT code, 8 runs (155 atoms): 1,588 to 2,857 s each on 16 vCPUs (AMD EPYC, Intel Xeon)."]}